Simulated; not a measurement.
{"formula": "K3Ce2TiSe6", "space_group": "C2/m", "property": "effective masses", "method": {"name": "r²SCAN+rVV10 without spin–orbit coupling or phonons, as the bare bands' conductivity masses, averaged over each edge's carriers at 300 K", "program": "The DFT code and BoltzTraP2 26.3.1", "known_error": "We have no test on magnets or on bands as narrow as its holes', whose masses depend strongly on the functional, and whose real carriers often hop as small polarons."}, "notes": ["A carrier's mass is the harmonic mean over directions.", "The distance to the next band is the least at one k-point, among the states within 0.1 eV of the edge.", "A density-of-states mass is that of one band with both spins which would hold as many carriers.", "The moments are held in their order, which a real crystal may have lost at 300 K. Another order, even of nearly the same energy, can halve or double a heavy mass.", "Values are capped at 50 mₑ. A heavier mass is only rough, and the interpolation's noise can make it far too light.", "Coordinates of k are in the reciprocal axes of the conventional cell.", "The remaining notes are on the crystal's structure and ground state.", "r²SCAN leaves the 4f electron of trivalent Ce at the Fermi level, which can make an insulator a metal. A partly filled 4f shell has several states in r²SCAN, and a calculation can end in one that is up to 0.1 eV per atom above the lowest.", "Beside the open 4f shell of trivalent Ce, Eu or Yb, the gap in r²SCAN+rVV10 usually opens at the 4f levels, and was 4 to 8 times too narrow in our tests on five oxides.", "r²SCAN+rVV10 can choose the wrong magnetic order, or give one to a crystal that really has none."], "caution": "Some of these results are doubtful; see the notes after them.", "values": {"electron_mass_mₑ": 2.4, "electron_masses_by_direction_mₑ": {"at 5° from [10−1]": 1.8, "along [101]": 2.5, "along b": 3.8}, "electron_density_of_states_mass_mₑ": 2.1, "effective_density_of_conduction_states_at_300_K_per_cm3": 7.6e+19, "conduction_bottom_at": "zone-boundary point k = (0.5, 0.5, −0.5)", "distance_to_the_next_conduction_band_of_its_spin_eV": 0.04, "distance_to_the_conduction_bottom_of_the_other_spin_eV": 0.42, "hole_mass_mₑ": "over 50", "hole_masses_by_direction_mₑ": {"along a": 42, "along b": 46, "normal to the ab plane": "over 50"}, "hole_density_of_states_mass_mₑ": 15, "effective_density_of_valence_states_at_300_K_per_cm3": 1.4e+21, "valence_top_at": "Γ", "distance_to_the_next_valence_band_of_its_spin_eV": 0.0, "distance_to_the_valence_top_of_the_other_spin_eV": 1.48}, "structure": {"cell": {"a": 7.289, "b": 12.609, "c": 7.914, "beta": 107.66}, "sites": [["K", "2a", 0, 0, 0], ["K", "4g", 0, 0.3289, 0], ["Ce", "4h", 0, 0.168, 0.5], ["Ti", "2d", 0, 0.5, 0.5], ["Se", "4i", 0.2653, 0, 0.7025], ["Se", "8j", 0.2247, 0.3457, 0.7072]], "relaxed_in": "r²SCAN+rVV10", "starting_structure": "a calculated one from the Alexandria database"}, "ground_state": {"method": "r²SCAN+rVV10", "program": "dft", "energy_above_hull_meV_per_atom": 44, "magnetic_order": "ferromagnetic", "kind_of_order_is_decided_in_this_method": false}, "notes_on_the_results": {"notes": ["Holes, whose edge lies at Γ: 41.5 mₑ along a, 46.4 along b and 1100 normal to the ab plane, with a harmonic mean of 64. Their density-of-states mass, that of one band with both spins which would hold as many carriers as all their valleys do, is 14.6 mₑ. At the edge's own wavevector, the next band of its spin lies 0.09 eV lower. Among the states within 0.1 eV of the edge, that vertical distance falls to zero. The other spin's edge lies about 1.48 eV lower.", "HSE06 puts the valence top at zone-boundary point k = (0, 1, 0.5), so the holes' masses may differ from these.", "The gap of these bands, 0.24 eV, is well under HSE06's, 2.14, but HSE06 can overstate the gaps of such compounds, so either may be the nearer.", "The real crystal may be a metal, without these band edges.", "The conduction band may be cerium's 4f, which r²SCAN misplaces.", "The remaining notes are on the crystal's structure and ground state.", "The magnetic order is undecided, since the lowest states are too close to rank with confidence.", "The gap depends on the order: in r²SCAN+rVV10 and on the same k-points, another state, with opposed spins and no net moment, has a gap that is 0.06 eV wider."]}, "run_times": {"this_property": ["r²SCAN+rVV10 single point with band energies, 5 runs (12 atoms, 120 k-points, spin-polarised): from 1.8 min (bands at 53 k-points) to 4.0 min (bands at 320 k-points) on 16 vCPUs (Intel Xeon), summing to 14 min.", "BoltzTraP2, band interpolation and Boltzmann transport (12 atoms, 6 bands, 302 irreducible k-points): 4 s on 4 vCPUs (Intel Xeon).", "Together these used 3.8 vCPU-hours."]}}